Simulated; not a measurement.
{"formula": "Ag9Au2Sn", "space_group": "P4/mmm", "property": "plasma frequency and Fermi velocity", "method": {"name": "r²SCAN", "program": "The DFT code and BoltzTraP2 26.3.1", "known_error": "In our tests on 28 metals, its plasma frequencies missed the measured ones by 13% in the median and were mostly too high, most of all in the magnets Fe and FeSn, at 1.7 and 2.6 times the measured."}, "notes": ["BoltzTraP2 interpolated the bands from 624 irreducible k-points. The sums over the Fermi surface are at 300 K, without spin–orbit coupling. The plasma frequency is Drude's, unscreened. All electrons are taken to have one mean free path λ, which isn't calculated. Correlations that make electrons heavier are left out."], "values": {"plasma_frequency_eV": 6.92, "rms_fermi_velocity_1e5_m_per_s": 10.8, "resistivity_times_mean_free_path_1e-16_ohm_m2": 11.7, "lowest_plasma_frequency_eV": 6.65, "highest_plasma_frequency_eV": 7.05, "resistivity_times_mean_free_path_along_best_axis_1e-16_ohm_m2": 11.0, "resistivity_times_mean_free_path_along_worst_axis_1e-16_ohm_m2": 13.2}, "structure": {"cell": {"a": 4.17, "c": 12.297}, "sites": [["Ag", "1a", 0, 0, 0], ["Ag", "2e", 0, 0.5, 0.5], ["Ag", "2g", 0, 0, 0.3367], ["Ag", "4i", 0, 0.5, 0.1731], ["Au", "2h", 0.5, 0.5, 0.3376], ["Sn", "1c", 0.5, 0.5, 0]], "relaxed_in": "r²SCAN", "starting_structure": "a calculated one from the Alexandria database"}, "ground_state": {"method": "r²SCAN", "program": "dft", "energy_above_hull_meV_per_atom": 24, "magnetic_order": "none"}, "notes_on_the_results": {"notes": ["The plasma frequency is 7.05 eV in the ab plane and 6.65 along c, with a root mean square of 6.92. On their own k-mesh, these sums have 0.28 states per eV and atom at the Fermi level.", "The resistivity times λ is 11.0 × 10⁻¹⁶ Ω m² in the ab plane and 13.2 along c, with a harmonic mean of 11.7."]}, "run_times": {"this_property": ["r²SCAN single point with band energies (12 atoms, 196 k-points, bands at 50 k-points): 21 s on 4 vCPUs (AMD EPYC).", "r²SCAN single point with band energies, 6 runs (12 atoms, 196 k-points): from 12 s (bands at 243 k-points) to 29 s (bands at 320 k-points) on 16 vCPUs, summing to 2.2 min.", "BoltzTraP2, band interpolation and Boltzmann transport, 4 runs (12 atoms): from 11 s (7 bands, 105 irreducible k-points) to 16 s (7 bands, 50 irreducible k-points) on 4 vCPUs (AMD EPYC), summing to 55 s.", "Together these used 40 vCPU-minutes."]}}